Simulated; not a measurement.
{"series": "Monolayers of α-In₂Se₃'s type, with Te–Al–Te–X–Te from the bottom", "what_changes": "the element X", "about": "These values are gathered from the members' own records, and the series may have further members that aren't given here. A pair of members is compared in the methods that have both. The methods disagree on it if two put it in opposite orders, each by more than any stated margin, and it's otherwise too close to tell if one is within that margin. Signs are counted likewise. A percentage is null where the mean size is within the margin. Agreement between methods doesn't show that they're right.", "quantities": [{"quantity": "the size of the polarisation, in pC/m", "methods_and_checks": ["Plane-wave PAW DFT in VASP, for free-standing layers with static nuclei, each in its method's own structure. Any values in HSE06 or the RPA are instead single points on the r²SCAN+rVV10 structures. Each layer's type of structure is assumed, and it may never have been made in that form. The cell is hexagonal, with 5 atoms. In the polar form the planes are stacked as AbBcA from the bottom, so that the lower metal is fourfold and the upper one sixfold, and reversal swaps those. The polar shift is the middle anion's height over the metals' mean. A metal counts as sixfold if its second distance to that anion is under 1.38 times its first, unless both metals' are over 1.3 times and they have slid over 0.3 of the lattice constant from the stacking AbCaB. The barrier is the top of the path over the polar form, with that form's lattice held. Polarisations, energies and gaps weren't checked against measurements. r²SCAN+rVV10's polar displacements are 21% off those measured in bulk crystals."], "members": [{"member": "AlInTe₃ (Te–Al–Te–In–Te from the bottom)", "note": "In r²SCAN+rVV10, r²SCAN, PBEsol and LDA another form lies lower. Its two polarities differ, and r²SCAN+rVV10's barrier back is 95 meV. In r²SCAN+rVV10, PBEsol and LDA its energies are single points with 18×18 k-points, which is finer than in most cases. Its own record lists a doubt.", "r²SCAN+rVV10": 9.9, "r²SCAN": 9.68, "PBEsol": 8.92, "LDA": 9.07, "HSE06": 9.92}, {"member": "Al₂Te₃", "note": "In PBEsol and LDA its energies are single points with 18×18 k-points, which is finer than in most cases. Its own record lists a doubt.", "r²SCAN+rVV10": 12.67, "r²SCAN": 12.58, "PBEsol": 11.55, "LDA": 11.66, "HSE06": 12.76}], "agreement": {"margin": 0.1, "all methods": {"on_each_member's_sign": {"agree": 2, "disagree": 0}, "on_each_pair's_order": {"agree": 1, "disagree": 0}}, "r²SCAN against r²SCAN+rVV10": {"on_each_member's_sign": {"agree": 2, "disagree": 0}, "on_each_pair's_order": {"agree": 1, "disagree": 0}, "mean_difference": -0.155, "mean_absolute_difference_as_percent_of_the_mean_size": 1.4, "mean_absolute_difference_in_changes_between_members_as_percent_of_their_mean_size": 4.7}, "PBEsol against r²SCAN+rVV10": {"on_each_member's_sign": {"agree": 2, "disagree": 0}, "on_each_pair's_order": {"agree": 1, "disagree": 0}, "mean_difference": -1.05, "mean_absolute_difference_as_percent_of_the_mean_size": 9.3, "mean_absolute_difference_in_changes_between_members_as_percent_of_their_mean_size": 5.1}, "LDA against r²SCAN+rVV10": {"on_each_member's_sign": {"agree": 2, "disagree": 0}, "on_each_pair's_order": {"agree": 1, "disagree": 0}, "mean_difference": -0.92, "mean_absolute_difference_as_percent_of_the_mean_size": 8.2, "mean_absolute_difference_in_changes_between_members_as_percent_of_their_mean_size": 6.5}, "HSE06 against r²SCAN+rVV10": {"on_each_member's_sign": {"agree": 2, "disagree": 0}, "on_each_pair's_order": {"agree": 1, "disagree": 0}, "mean_difference": 0.055, "mean_absolute_difference_as_percent_of_the_mean_size": 0.5, "mean_absolute_difference_in_changes_between_members_as_percent_of_their_mean_size": 2.5}}}, {"quantity": "the barrier to uniform reversal with the lattice held, in meV per cell", "methods_and_checks": ["Plane-wave PAW DFT in VASP, for free-standing layers with static nuclei, each in its method's own structure. Any values in HSE06 or the RPA are instead single points on the r²SCAN+rVV10 structures. Each layer's type of structure is assumed, and it may never have been made in that form. The cell is hexagonal, with 5 atoms. In the polar form the planes are stacked as AbBcA from the bottom, so that the lower metal is fourfold and the upper one sixfold, and reversal swaps those. The polar shift is the middle anion's height over the metals' mean. A metal counts as sixfold if its second distance to that anion is under 1.38 times its first, unless both metals' are over 1.3 times and they have slid over 0.3 of the lattice constant from the stacking AbCaB. The barrier is the top of the path over the polar form, with that form's lattice held. Polarisations, energies and gaps weren't checked against measurements. r²SCAN+rVV10's polar displacements are 21% off those measured in bulk crystals."], "members": [{"member": "AlInTe₃ (Te–Al–Te–In–Te from the bottom)", "note": "In r²SCAN+rVV10, r²SCAN, PBEsol and LDA another form lies lower. Its two polarities differ, and r²SCAN+rVV10's barrier back is 95 meV. In r²SCAN+rVV10, PBEsol and LDA its energies are single points with 18×18 k-points, which is finer than in most cases. Its own record lists a doubt.", "r²SCAN+rVV10": 166.2, "r²SCAN": 166.33, "PBEsol": 36.07, "LDA": 36.56, "HSE06": 103.13}, {"member": "Al₂Te₃", "note": "In PBEsol and LDA its energies are single points with 18×18 k-points, which is finer than in most cases. Its own record lists a doubt.", "r²SCAN+rVV10": 141.88, "r²SCAN": 162.19, "PBEsol": 67.45, "LDA": 65.61, "HSE06": 147.05}], "agreement": {"margin": 0.5, "all methods": {"on_each_member's_sign": {"agree": 2, "disagree": 0}, "on_each_pair's_order": {"agree": 0, "disagree": 1}}, "r²SCAN against r²SCAN+rVV10": {"on_each_member's_sign": {"agree": 2, "disagree": 0}, "on_each_pair's_order": {"agree": 1, "disagree": 0}, "mean_difference": 10.2, "mean_absolute_difference_as_percent_of_the_mean_size": 6.6, "mean_absolute_difference_in_changes_between_members_as_percent_of_their_mean_size": 83.0}, "PBEsol against r²SCAN+rVV10": {"on_each_member's_sign": {"agree": 2, "disagree": 0}, "on_each_pair's_order": {"agree": 0, "disagree": 1}, "mean_difference": -102.0, "mean_absolute_difference_as_percent_of_the_mean_size": 66.4, "mean_absolute_difference_in_changes_between_members_as_percent_of_their_mean_size": 229.0}, "LDA against r²SCAN+rVV10": {"on_each_member's_sign": {"agree": 2, "disagree": 0}, "on_each_pair's_order": {"agree": 0, "disagree": 1}, "mean_difference": -103.0, "mean_absolute_difference_as_percent_of_the_mean_size": 66.8, "mean_absolute_difference_in_changes_between_members_as_percent_of_their_mean_size": 219.4}, "HSE06 against r²SCAN+rVV10": {"on_each_member's_sign": {"agree": 2, "disagree": 0}, "on_each_pair's_order": {"agree": 0, "disagree": 1}, "mean_difference": -28.9, "mean_absolute_difference_as_percent_of_the_mean_size": 22.2, "mean_absolute_difference_in_changes_between_members_as_percent_of_their_mean_size": 280.6}}}, {"quantity": "the energy with sixfold metals and the middle anion centred (AbCaB) over the polar form's, on that form's lattice, in meV per cell", "methods_and_checks": ["Plane-wave PAW DFT in VASP, for free-standing layers with static nuclei, each in its method's own structure. Any values in HSE06 or the RPA are instead single points on the r²SCAN+rVV10 structures. Each layer's type of structure is assumed, and it may never have been made in that form. The cell is hexagonal, with 5 atoms. In the polar form the planes are stacked as AbBcA from the bottom, so that the lower metal is fourfold and the upper one sixfold, and reversal swaps those. The polar shift is the middle anion's height over the metals' mean. A metal counts as sixfold if its second distance to that anion is under 1.38 times its first, unless both metals' are over 1.3 times and they have slid over 0.3 of the lattice constant from the stacking AbCaB. The barrier is the top of the path over the polar form, with that form's lattice held. Polarisations, energies and gaps weren't checked against measurements. r²SCAN+rVV10's polar displacements are 21% off those measured in bulk crystals."], "members": [{"member": "AlInTe₃ (Te–Al–Te–In–Te from the bottom)", "note": "In r²SCAN+rVV10, r²SCAN, PBEsol and LDA another form lies lower. Its two polarities differ, and r²SCAN+rVV10's barrier back is 95 meV. In r²SCAN+rVV10, PBEsol and LDA its energies are single points with 18×18 k-points, which is finer than in most cases. Its own record lists a doubt.", "r²SCAN+rVV10": 329.4, "r²SCAN": 397.59, "PBEsol": 136.83, "LDA": 121.64, "HSE06": 380.31}, {"member": "Al₂Te₃", "note": "In PBEsol and LDA its energies are single points with 18×18 k-points, which is finer than in most cases. Its own record lists a doubt.", "r²SCAN+rVV10": 333.76, "r²SCAN": 388.75, "PBEsol": 155.52, "LDA": 149.73, "HSE06": 383.88}], "agreement": {"margin": 0.5, "all methods": {"on_each_member's_sign": {"agree": 2, "disagree": 0}, "on_each_pair's_order": {"agree": 0, "disagree": 1}}, "r²SCAN against r²SCAN+rVV10": {"on_each_member's_sign": {"agree": 2, "disagree": 0}, "on_each_pair's_order": {"agree": 0, "disagree": 1}, "mean_difference": 61.6, "mean_absolute_difference_as_percent_of_the_mean_size": 18.6, "mean_absolute_difference_in_changes_between_members_as_percent_of_their_mean_size": 302.8}, "PBEsol against r²SCAN+rVV10": {"on_each_member's_sign": {"agree": 2, "disagree": 0}, "on_each_pair's_order": {"agree": 1, "disagree": 0}, "mean_difference": -185.0, "mean_absolute_difference_as_percent_of_the_mean_size": 55.9, "mean_absolute_difference_in_changes_between_members_as_percent_of_their_mean_size": 328.7}, "LDA against r²SCAN+rVV10": {"on_each_member's_sign": {"agree": 2, "disagree": 0}, "on_each_pair's_order": {"agree": 1, "disagree": 0}, "mean_difference": -196.0, "mean_absolute_difference_as_percent_of_the_mean_size": 59.1, "mean_absolute_difference_in_changes_between_members_as_percent_of_their_mean_size": 544.3}, "HSE06 against r²SCAN+rVV10": {"on_each_member's_sign": {"agree": 2, "disagree": 0}, "on_each_pair's_order": {"agree": 1, "disagree": 0}, "mean_difference": 50.5, "mean_absolute_difference_as_percent_of_the_mean_size": 15.2, "mean_absolute_difference_in_changes_between_members_as_percent_of_their_mean_size": 18.1}}}, {"quantity": "the polar shift, in Å", "methods_and_checks": ["Plane-wave PAW DFT in VASP, for free-standing layers with static nuclei, each in its method's own structure. Any values in HSE06 or the RPA are instead single points on the r²SCAN+rVV10 structures. Each layer's type of structure is assumed, and it may never have been made in that form. The cell is hexagonal, with 5 atoms. In the polar form the planes are stacked as AbBcA from the bottom, so that the lower metal is fourfold and the upper one sixfold, and reversal swaps those. The polar shift is the middle anion's height over the metals' mean. A metal counts as sixfold if its second distance to that anion is under 1.38 times its first, unless both metals' are over 1.3 times and they have slid over 0.3 of the lattice constant from the stacking AbCaB. The barrier is the top of the path over the polar form, with that form's lattice held. Polarisations, energies and gaps weren't checked against measurements. r²SCAN+rVV10's polar displacements are 21% off those measured in bulk crystals."], "members": [{"member": "AlInTe₃ (Te–Al–Te–In–Te from the bottom)", "note": "In r²SCAN+rVV10, r²SCAN, PBEsol and LDA another form lies lower. Its two polarities differ, and r²SCAN+rVV10's barrier back is 95 meV. In r²SCAN+rVV10, PBEsol and LDA its energies are single points with 18×18 k-points, which is finer than in most cases. Its own record lists a doubt.", "r²SCAN+rVV10": 0.339, "r²SCAN": 0.338, "PBEsol": 0.357, "LDA": 0.358}, {"member": "Al₂Te₃", "note": "In PBEsol and LDA its energies are single points with 18×18 k-points, which is finer than in most cases. Its own record lists a doubt.", "r²SCAN+rVV10": 0.422, "r²SCAN": 0.423, "PBEsol": 0.441, "LDA": 0.437}], "agreement": {"margin": 0.01, "all methods": {"on_each_member's_sign": {"agree": 2, "disagree": 0}, "on_each_pair's_order": {"agree": 1, "disagree": 0}}, "r²SCAN against r²SCAN+rVV10": {"on_each_member's_sign": {"agree": 2, "disagree": 0}, "on_each_pair's_order": {"agree": 1, "disagree": 0}, "mean_difference": 0.0, "mean_absolute_difference_as_percent_of_the_mean_size": 0.3, "mean_absolute_difference_in_changes_between_members_as_percent_of_their_mean_size": 2.4}, "PBEsol against r²SCAN+rVV10": {"on_each_member's_sign": {"agree": 2, "disagree": 0}, "on_each_pair's_order": {"agree": 1, "disagree": 0}, "mean_difference": 0.0185, "mean_absolute_difference_as_percent_of_the_mean_size": 4.9, "mean_absolute_difference_in_changes_between_members_as_percent_of_their_mean_size": 1.2}, "LDA against r²SCAN+rVV10": {"on_each_member's_sign": {"agree": 2, "disagree": 0}, "on_each_pair's_order": {"agree": 1, "disagree": 0}, "mean_difference": 0.017, "mean_absolute_difference_as_percent_of_the_mean_size": 4.5, "mean_absolute_difference_in_changes_between_members_as_percent_of_their_mean_size": 4.8}}}, {"quantity": "the gap, in eV", "methods_and_checks": ["Plane-wave PAW DFT in VASP, for free-standing layers with static nuclei, each in its method's own structure. Any values in HSE06 or the RPA are instead single points on the r²SCAN+rVV10 structures. Each layer's type of structure is assumed, and it may never have been made in that form. The cell is hexagonal, with 5 atoms. In the polar form the planes are stacked as AbBcA from the bottom, so that the lower metal is fourfold and the upper one sixfold, and reversal swaps those. The polar shift is the middle anion's height over the metals' mean. A metal counts as sixfold if its second distance to that anion is under 1.38 times its first, unless both metals' are over 1.3 times and they have slid over 0.3 of the lattice constant from the stacking AbCaB. The barrier is the top of the path over the polar form, with that form's lattice held. Polarisations, energies and gaps weren't checked against measurements. r²SCAN+rVV10's polar displacements are 21% off those measured in bulk crystals."], "members": [{"member": "AlInTe₃ (Te–Al–Te–In–Te from the bottom)", "note": "In r²SCAN+rVV10, r²SCAN, PBEsol and LDA another form lies lower. Its two polarities differ, and r²SCAN+rVV10's barrier back is 95 meV. In r²SCAN+rVV10, PBEsol and LDA its energies are single points with 18×18 k-points, which is finer than in most cases. Its own record lists a doubt.", "r²SCAN+rVV10": 0.887, "r²SCAN": 0.93, "PBEsol": 0.585, "PBEsol with spin–orbit coupling": 0.388, "LDA": 0.527, "HSE06": 1.198}, {"member": "Al₂Te₃", "note": "In PBEsol and LDA its energies are single points with 18×18 k-points, which is finer than in most cases. Its own record lists a doubt.", "r²SCAN+rVV10": 1.177, "r²SCAN": 1.219, "PBEsol": 0.841, "PBEsol with spin–orbit coupling": 0.766, "LDA": 0.801, "HSE06": 1.469}], "agreement": {"margin": 0.02, "all methods": {"on_each_member's_sign": {"agree": 2, "disagree": 0}, "on_each_pair's_order": {"agree": 1, "disagree": 0}}, "r²SCAN against r²SCAN+rVV10": {"on_each_member's_sign": {"agree": 2, "disagree": 0}, "on_each_pair's_order": {"agree": 1, "disagree": 0}, "mean_difference": 0.0425, "mean_absolute_difference_as_percent_of_the_mean_size": 4.1, "mean_absolute_difference_in_changes_between_members_as_percent_of_their_mean_size": 0.3}, "PBEsol against r²SCAN+rVV10": {"on_each_member's_sign": {"agree": 2, "disagree": 0}, "on_each_pair's_order": {"agree": 1, "disagree": 0}, "mean_difference": -0.319, "mean_absolute_difference_as_percent_of_the_mean_size": 30.9, "mean_absolute_difference_in_changes_between_members_as_percent_of_their_mean_size": 11.7}, "PBEsol with spin–orbit coupling against r²SCAN+rVV10": {"on_each_member's_sign": {"agree": 2, "disagree": 0}, "on_each_pair's_order": {"agree": 1, "disagree": 0}, "mean_difference": -0.455, "mean_absolute_difference_as_percent_of_the_mean_size": 44.1, "mean_absolute_difference_in_changes_between_members_as_percent_of_their_mean_size": 30.3}, "LDA against r²SCAN+rVV10": {"on_each_member's_sign": {"agree": 2, "disagree": 0}, "on_each_pair's_order": {"agree": 1, "disagree": 0}, "mean_difference": -0.368, "mean_absolute_difference_as_percent_of_the_mean_size": 35.7, "mean_absolute_difference_in_changes_between_members_as_percent_of_their_mean_size": 5.5}, "HSE06 against r²SCAN+rVV10": {"on_each_member's_sign": {"agree": 2, "disagree": 0}, "on_each_pair's_order": {"agree": 1, "disagree": 0}, "mean_difference": 0.301, "mean_absolute_difference_as_percent_of_the_mean_size": 29.2, "mean_absolute_difference_in_changes_between_members_as_percent_of_their_mean_size": 6.6}}}]}